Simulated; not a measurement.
{"formula": "WSe2", "space_group": "P6_3mc", "property": "Pockels effect", "method": {"name": "r²SCAN perturbation theory for χ⁽²⁾, the Raman tensors and the Born charges, and r²SCAN+rVV10 finite displacements for the vibrations at Γ, in a clamped cell at 0 K and at low optical frequency", "program": "The DFT code, with our own scripts for combining those by Veithen, Gonze and Ghosez's formula", "known_error": "In our tests on three crystals whose gaps in r²SCAN are under 1.5 eV, CdSe's r was 0.9 times the measured one, GaAs's 1.4 times, and CuCl's had the wrong sign."}, "notes": ["r is in Voigt's notation, with x along a and z along c. Symmetry gives the entries that aren't listed, and all change sign in the inverted crystal.", "Each largest value is over all polarisations of the light and directions of the field. The field's sense, which isn't given, is the one that makes r positive, and its parts' signs follow that.", "A field E changes the refractive index n by −n³rE/2.", "The values leave out spin–orbit coupling.", "The remaining notes are on the crystal's structure and ground state.", "The gap in r²SCAN+rVV10 is typically 20 to 30% too narrow, by our tests."], "values": {"largest_r_pm_per_V": 0.62, "largest_n3r_pm_per_V": 9.41, "largest_n3r_over_the_permittivity_along_the_field_pm_per_V": 1.54, "of_the_largest_r": {"light_polarised": "along c", "field": "along c", "electrons_part_pm_per_V": 0.61, "ions_part_pm_per_V": 0.01, "clamped_permittivity_along_the_field": 6.13, "vibrations_that_give_most": [{"frequency_cm-1": 255, "part_pm_per_V": 0.02, "kinetic_energy": "100% on Se"}, {"frequency_cm-1": 34, "part_pm_per_V": -0.01, "kinetic_energy": "55% on W and 45% on Se"}, {"frequency_cm-1": 308, "part_pm_per_V": 0.01, "kinetic_energy": "54% on Se and 46% on W"}]}, "r_pm_per_V": {"r33": -0.62, "r51": -0.07, "r13": -0.03}, "electrons_parts_pm_per_V": {"r33": -0.61, "r51": -0.07, "r13": -0.03}, "ions_parts_pm_per_V": {"r33": -0.01, "r51": 0.0, "r13": 0.0}, "refractive_indices_for_light_polarised": {"across c": 3.791, "along c": 2.469}}, "measured": ["Measured on WSe2 (P63/mmc): refractive index 3.99 (at 1550 nm, in the basal plane, spectroscopic ellipsometry).", "Measured on WSe2 (P63/mmc): refractive index 4.5."], "structure": {"cell": {"a": 3.303, "c": 26.5}, "sites": [["W", "2b", "1/3", "2/3", 0], ["W", "2b", "1/3", "2/3", 0.2517], ["Se", "2a", 0, 0, 0.0628], ["Se", "2a", 0, 0, 0.4372], ["Se", "2b", "1/3", "2/3", 0.6889], ["Se", "2b", "1/3", "2/3", 0.8145]], "relaxed_in": "r²SCAN+rVV10", "starting_structure": "a calculated one from the Open Quantum Materials Database"}, "ground_state": {"method": "r²SCAN+rVV10", "program": "dft", "energy_above_hull_meV_per_atom": 5, "magnetic_order": "none"}, "notes_on_the_results": {"notes": ["The electrons' response keeps r²SCAN's own gap, which is about 1.4 eV on its k-mesh, though a mesh can miss the band edges. The cell is clamped, as above its acoustic resonances, so the part that a piezoelectric strain adds is left out.", "The product n³r is largest for about the same light and field as r.", "The ratio of n³r to the clamped permittivity along the field is largest for about the same light and field as r.", "The remaining notes are on the crystal's structure and ground state.", "The crystal lies 5 meV per atom above another structure of this formula, a measured one (COD 9012193) in space group P6_3/mmc."]}, "run_times": {"this_property": ["r²SCAN DFPT Raman tensors and χ⁽²⁾ with their ground state (12 atoms, 49 k-points, 392-point k-mesh for the density and further k-points of its own for the field's response): 9.1 min on 16 vCPUs (Intel Xeon).", "r²SCAN+rVV10 finite-difference Γ-point phonons with their ground state (12 atoms, 64 k-points): 25 s on 16 vCPUs (AMD EPYC).", "r²SCAN DFPT permittivity and Born charges with their ground state (12 atoms, 64 k-points, 242-point k-mesh for the density and further k-points of its own for the field's response): 61 s on 16 vCPUs (AMD EPYC).", "Together these used 2.8 vCPU-hours."]}}